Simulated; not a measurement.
{"formula": "CaTiSiO5", "space_group": "C2/c", "property": "point defect", "of": {"defect": "Ti on Ca's site"}, "method": {"name": "r²SCAN supercell at one k-point, searched from several starting structures in PBEsol, corrected for its size, and set against HSE06's band edges", "program": "VASP 6.6.1, with our DFT code for the band edges and the permittivity, and pydefect 0.10.1 for the correction"}, "notes": ["Charges from +2 to 0 were calculated, in a supercell of 80 atoms whose images lie 9.9 Å apart. There, at one mean-value k-point, away from Γ, VASP relaxed 13 defect structures with PBEsol, and then, with r²SCAN, the best at each charge that the defect held. A relaxation stops, often at its first step in the second functional, once it is predicted to gain under 4 meV more in the first or 8 meV in the second, and that gain is counted. One that runs out of steps may have up to 50 meV left. The size correction (after Kumagai and Oba) uses a static permittivity of 13 to 191 by axis.", "Each charge's spin was chosen at a k-point that splits degenerate levels, and in PBEsol unless another came close there, so a higher one may be the true one. Only the nearest neighbours are listed, so longer bonds may be left out. In such a compound of Ti, HSE06's gap may be too wide as well as too narrow, and the levels' depths err with it. The edges' error also passes into the formation energies of charged states, and of those with a shallow or localised carrier.", "The remaining notes are on the crystal's structure and ground state.", "A measured crystal that otherwise matches it is reported with a distortion to a lower symmetry, which the calculated one lacks.", "In a wide-gap oxide of Ti, V, Nb, Ta, Mo or W, the gap in r²SCAN is typically 0 to 15% below the measured edge of absorption, by our tests."], "caution": "Some of these results are doubtful; see the notes after them.", "structure": {"cell": {"a": 6.574, "b": 8.697, "c": 7.038, "beta": 113.81}, "sites": [["Ca", "4e", 0, 0.3296, 0.25], ["Ti", "4a", 0, 0, 0], ["Si", "4e", 0, 0.681, 0.25], ["O", "4e", 0, 0.0702, 0.25], ["O", "8f", 0.1013, 0.2125, 0.6169], ["O", "8f", 0.1853, 0.4352, 0.9102]], "relaxed_in": "r²SCAN", "starting_structure": "a calculated one from the Materials Project"}, "values": {"host_band_gap_eV": 4.69, "stable_charges": [2, 1, 0], "further_charges_may_be_stable": true, "transition_levels": [{"charges": "+2/+1", "above_valence_band_eV": 2.95, "below_conduction_band_eV": 1.74}, {"charges": "+1/0", "above_valence_band_eV": 4.68, "below_conduction_band_eV": 0.0}], "formation_energy_with_fermi_level_at_valence_band_top_eV": {"+2": -5.91, "+1": -2.96, "0": 1.73}, "formation_energy_with_fermi_level_in_mid_gap_eV": -1.22, "growth_for_these_energies": {"favours_the_defect": "most", "chemical_potentials_from_elements_at_0_K_eV": {"Ti": -1.5, "Ca": -3.2}, "in_equilibrium_with": ["solid SiO₂ from the Materials Project", "solid Ti₂O₃ from the Materials Project"]}, "opposite_growth": {"chemical_potentials_from_elements_at_0_K_eV": {"Ti": -8.0, "Ca": -5.93}, "in_equilibrium_with": ["O₂ gas at 1000 K and 1 bar", "solid CaSiO₃ from the Materials Project", "solid CaTiO₃ from the Materials Project"], "adds_to_formation_energy_eV": 3.77}, "unpaired_electrons": {"+2": 0, "+1": 1, "0": 2}, "capture_of_a_carrier": {"charge_before": 1, "captures": "hole", "zero_phonon_line_eV": 2.95, "relaxation_energy_eV": 1.27, "mean_phonon_energy_meV": 60, "huang_rhys_factor": null, "classical_barrier_to_nonradiative_capture_eV": 0.56, "emission_peak_if_radiative_eV": 1.69, "emission_width_at_300_K_eV": 0.72}}, "ground_state": {"method": "r²SCAN", "program": "our DFT code", "energy_above_hull_meV_per_atom": 0, "magnetic_order": "none"}, "notes_on_the_results": {"notes": ["Aligned by the mean electrostatic potential, HSE06's valence-band top lies 0.75 eV below r²SCAN's, and its conduction-band bottom 0.48 eV above r²SCAN's, whose gap is 3.46 eV with the supercell's settings. Unless it is said below, a deep level stays put while those edges move, so its depth changes by that edge's shift.", "At a charge of 0 the electron has a wide orbital made of the band's own states, so that electron's energy is counted from the conduction-band bottom, and moves with it from r²SCAN to HSE06.", "At a charge of +2, it has 6 O at 1.83 to 2.16 Å, where Ca had 7 O at 2.26 to 2.60 Å (of which 2 O are now 3.03 to 3.38 Å away), and lies 0.8 Å off the site. At a charge of +1, with one unpaired electron and 93% of the atoms' spin on one Ti, it has 7 O at 1.89 to 2.46 Å, where Ca had 7 O at 2.26 to 2.60 Å. At a charge of 0, with two unpaired electrons and 58% of the atoms' spin on one Ti, it has 7 O at 1.95 to 2.50 Å, where Ca had 7 O at 2.26 to 2.60 Å.", "At a charge of +1 the defect can capture a hole from the valence-band top, which frees 2.95 eV. The atoms then move, by 6.9 amu^½ Å in mass-weighted distance, and give 1.27 eV to phonons, so the emission peaks at 1.69 eV. Of that relaxation, 0.46 eV is the correction for the cell's size, mostly for the ions' polarisation beyond it. The motion and its forces are only those within the cell. By the forces that set off that motion, the phonons' mean energy is 60 meV, and so the Huang–Rhys factor is 21. That makes the band 0.65 eV wide at half its height in the cold, and 0.72 eV at 300 K. The two states' parabolas cross 0.56 eV up, which is the classical barrier to capture without light. Any error in HSE06's gap passes into these energies. Stiff modes rule the phonons' mean energy, and far softer ones the atoms' motion, so that Huang–Rhys factor can't be trusted. This isn't the light of a transition within Ti's own d or f shells, which wasn't calculated. The hole is taken from its band's edge, though by this method it first traps itself in this crystal, by 0.99 eV, which would lower the zero-phonon line by as much. In our tests in GaN, this method's emission peaks were 0.15 to 0.9 eV too low.", "Where Ti has a partly filled d or f shell, its levels are less sure, since r²SCAN misplaces such a shell. No run was made at a negative charge, since the search stops where PBEsol shows no level of the defect's own for more electrons, so such a state isn't ruled out.", "O₂ is taken as no richer than at 1000 K and 1 bar, and all else is at 0 K. With the Fermi level less than 2.96 eV above the valence-band top its energy is below zero, so it would form until it had pushed the Fermi level back."], "on_the_method": {"known_error": "This sort of defect wasn't checked systematically, but donors' levels deeper than 0.1 eV were 0.4 eV from measured ones on average, and anion vacancies' 0.6 eV; formation energies were 0.5 eV off for Schottky and Frenkel pairs, nearly all in halides, and a like calculation of neutral oxygen vacancies was 0.8 eV off."}}, "run_times": {"this_property": ["Our DFT code, r²SCAN single point (16 atoms, 48 k-points): 8 s on 4 vCPUs (AMD EPYC).", "Our DFT code, HSE06 single point with band energies (16 atoms, 30 k-points, bands at 5 k-points): 61 s on 16 vCPUs (AMD EPYC).", "Our DFT code, r²SCAN single point with band energies (16 atoms, 120 k-points, bands at 4 k-points): 12 s on 4 vCPUs (AMD EPYC).", "Our DFT code, r²SCAN DFPT Γ-point phonons, permittivity and Born charges with their ground state (16 atoms, 48 k-points, further k-points of its own for the field's response): 27 s on 16 vCPUs (AMD EPYC).", "Our DFT code, r²SCAN DFPT Γ-point phonons with their ground state (16 atoms, 245 k-points): 56 s on 16 vCPUs (AMD EPYC).", "pydefect, finite-size charge corrections, 10 runs: 3 to 4 s each on 4 vCPUs (AMD EPYC), summing to 37 s.", "Its runs, timed or not, include those on the perfect crystal, and any on an element, but not those behind its hull of competing phases."]}}